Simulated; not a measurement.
{"formula": "CsRb5Cl6", "space_group": "C2/m", "property": "effective masses", "method": {"name": "r²SCAN+rVV10 without spin–orbit coupling or phonons, as the bare bands' conductivity masses, averaged over each edge's carriers at 300 K", "program": "The DFT code and BoltzTraP2 26.3.1", "known_error": "We have no test on bands as narrow as its holes', whose masses depend strongly on the functional, and whose real carriers often hop as small polarons, while in our tests the electrons' masses of 12 semiconductors were 8% off HSE06's."}, "notes": ["A carrier's mass is the harmonic mean over directions.", "The distance to the next band is the least at one k-point, among the states within 0.1 eV of the edge.", "The remaining notes are on the crystal's structure and ground state.", "The gap of a halide in r²SCAN+rVV10 is typically 25 to 35% too narrow, by our tests."], "structure": {"cell": {"a": 8.103, "b": 14.027, "c": 8.096, "beta": 109.51}, "sites": [["Cs", "2a", 0, 0, 0], ["Rb", "2d", 0, 0.5, 0.5], ["Rb", "4g", 0, 0.3328, 0], ["Rb", "4h", 0, 0.1643, 0.5], ["Cl", "4i", 0.2587, 0, 0.7454], ["Cl", "8j", 0.2428, 0.3283, 0.7442]], "relaxed_in": "r²SCAN+rVV10", "starting_structure": "a calculated one from the Alexandria database"}, "values": {"electron_mass_mₑ": 0.43, "electron_density_of_states_mass_mₑ": 0.43, "effective_density_of_conduction_states_at_300_K_per_cm3": 7e+18, "conduction_bottom_at": "Γ", "distance_to_the_next_conduction_band_eV": 1.54, "hole_mass_mₑ": 6.5, "hole_masses_by_direction_mₑ": {"at 13° from c": 5.9, "along b": 6.8, "at 13° from the normal to the bc plane": 6.8}, "hole_density_of_states_mass_mₑ": 13, "effective_density_of_valence_states_at_300_K_per_cm3": 1.1e+21, "valence_top_at": "Γ", "distance_to_the_next_valence_band_eV": 0.0}, "ground_state": {"method": "r²SCAN+rVV10", "program": "dft", "energy_above_hull_meV_per_atom": 14, "magnetic_order": "none"}, "run_times": {"this_property": ["r²SCAN+rVV10 single point with band energies, 5 runs (12 atoms, 3×3×3 k-mesh): from 6 s (bands at 39 k-points) to 19 s (bands at 259 k-points) on 16 vCPUs, summing to 68 s.", "BoltzTraP2, band interpolation and Boltzmann transport (12 atoms, 16 bands, 539 irreducible k-points): 8 s on 4 vCPUs (Intel Xeon).", "Together these used 19 vCPU-minutes."]}}